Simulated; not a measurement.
{"formula": "AuTiF6", "space_group": "C2/m", "property": "Mössbauer parameters", "of": {"nucleus": "197Au"}, "method": {"name": "r²SCAN+rVV10", "program": "dft", "known_error": "Those of linear gold(I) were 11 to 38% too small, and those of square-planar gold(III) up to 1.9 mm/s off, most of all where the measured one is near zero. These runs use the DFT code's usual PAW data, as the ground state did."}, "notes": ["The hyperfine field rests on the calculated magnetic order, leaves out its orbital and dipolar parts, which can be as large, and isn't given as a value. It has hardly been tested at this nucleus, and may be several times off.", "Spin–orbit coupling is left out, which can move the gradients at and beside Au. In our tests it moved some heavy elements' by next to nothing, and Bi's in Bi₂Se₃ by over half.", "The gradients are those of the magnetic state, whose order, uneven filling of the orbitals or slight distortion can give a site a gradient or an asymmetry that the structure's symmetry forbids.", "The line was fitted to shifts from −1.47 to +2.45 mm/s, so one outside that range may be further off.", "The remaining notes are on the crystal's structure and ground state.", "With spin–orbit coupling a gap in r²SCAN+U+rVV10 is usually too narrow, so it needn't be nearer the real one than the gap without.", "r²SCAN+U+rVV10 can choose the wrong magnetic order, or give one to a crystal that really has none."], "caution": "The crystal's structure or ground state is in some doubt; see the notes after the results.", "values": {"sites": {"Au": {"isomer_shift_mm_per_s": null, "quadrupole_splitting_mm_per_s": -2.17, "Vzz_1e21_V_per_m2": -20.4, "asymmetry": 0.17, "Vzz_axis": "at 88° to its shortest bond (to F)", "contact_hyperfine_field_T": null}}}, "structure": {"cell": {"a": 8.039, "b": 5.709, "c": 5.096, "beta": 112.02}, "sites": [["Au", "2a", 0, 0, 0], ["Ti", "2d", 0, 0.5, 0.5], ["F", "4i", 0.279, 0, 0.5198], ["F", "8j", 0.0809, 0.2662, 0.7878]], "relaxed_in": "r²SCAN+U+rVV10 (U = 1.4 eV on Ti)", "starting_structure": "a calculated one from the Alexandria database"}, "ground_state": {"method": "r²SCAN+U+rVV10", "program": "dft", "energy_above_hull_meV_per_atom": 54, "magnetic_order": "antiferromagnetic"}, "notes_on_the_results": {"notes": ["The parameters are for atoms at rest. Velocities are for the γ ray of 77.3 keV. They are calculated without the U, on the structure and in the magnetic order that r²SCAN+U+rVV10 gave. The splitting has the sign of eQVzz, for the ground level's tabulated quadrupole moment Q of +547 mb (Stone, IAEA, INDC(NDS)-0833, 2021).", "At Au the isomer shift comes out as −5.94 mm/s.", "At Au the calculation gives a contact hyperfine field of size 166.0 T.", "By Löwdin's projections in the DFT code, Au's d orbitals hold 9.19 electrons, and dxy + dx²−y² − (dxz + dyz)/2 − dz² is −0.63, with z along the axis of Vzz. These counts move charge from anions to cations, so they compare only between sites with like neighbours, and to about 0.03 electron. A positive imbalance makes Vzz more positive, but uneven p orbitals, which aren't counted, often outweigh it.", "The isomer shift is against a source in Pt, from the density at the nucleus by a straight line that is fitted to the measured shifts of 12 sites. It misses those by nearly a fifth of their range, so the shift isn't given as a value.", "The remaining notes are on the crystal's structure and ground state.", "The crystal has moments on Au, which has no U, and in our tests on such compounds the gap in r²SCAN+U+rVV10 was typically a third of HSE06's."]}, "run_times": {"this_property": ["r²SCAN+rVV10 single point with electric field gradients (16 atoms, 192 k-points, spin-polarised): 78 s on 4 vCPUs (Intel Xeon).", "r²SCAN+rVV10 single point (16 atoms, 48 k-points, spin-polarised): 13 s on 4 vCPUs (AMD EPYC).", "r²SCAN+rVV10 single point (16 atoms, 192 k-points, spin-polarised): 15 s on 16 vCPUs (AMD EPYC).", "r²SCAN+rVV10 single point (16 atoms, 192 k-points, spin-polarised): 26 s on 16 vCPUs (AMD EPYC).", "Together these used 17 vCPU-minutes."]}}